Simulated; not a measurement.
{"formula": "KPaSe2S", "space_group": "P4/mmm", "property": "band gap", "method": {"name": "HSE06, without phonons or spin–orbit coupling, but for the values that name the coupling", "program": "dft", "known_error": "In our three tests on gaps that end in an empty f level, HSE06 without spin–orbit coupling lay 0 to 1.1 eV above the measured optical gap."}, "notes": ["The change that spin–orbit coupling makes to the gap is from HSE06 made self-consistent with it.", "The remaining notes are on the crystal's structure and ground state.", "Few compounds of Pa have been made, so a missing competing phase is likelier than usual."], "structure": {"cell": {"a": 5.477, "c": 5.19}, "sites": [["K", "1a", 0, 0, 0], ["Pa", "1d", 0.5, 0.5, 0.5], ["Se", "2e", 0, 0.5, 0.5], ["S", "1c", 0.5, 0.5, 0]], "relaxed_in": "r²SCAN+rVV10", "starting_structure": "a calculated one from the Alexandria database"}, "values": {"band_gap_eV": 1.6, "gap_type": "direct", "valence_top_at": "A", "conduction_bottom_at": "A", "least_direct_gap_eV": 1.6, "band_gap_with_spin_orbit_eV": 1.34, "least_direct_gap_with_spin_orbit_eV": 1.34}, "ground_state": {"method": "r²SCAN+rVV10", "program": "dft", "energy_above_hull_meV_per_atom": 39, "band_gap_eV": 1.09, "band_gap_with_spin_orbit_eV": 0.81, "magnetic_order": "none"}, "run_times": {"this_property": ["HSE06 single point with band energies, 2 runs (5 atoms): 21 s (36 k-points, bands at 1 k-point) and 86 s (108 k-points, bands at 5 k-points) on 16 vCPUs (Intel Xeon).", "HSE06+SOC single point with band energies (5 atoms, 36 k-points, bands at 1 k-point): 57 s on 16 vCPUs (Intel Xeon).", "Together these used 44 vCPU-minutes."]}}